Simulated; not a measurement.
{"formula": "Sr2PtIn6", "space_group": "P-3m1", "property": "relaxed structure and formation energy", "method": {"name": "r²SCAN", "program": "dft", "known_error": "On alloys and other crystals with few anions or none in our tests, it missed measured formation enthalpies by 0.05 eV per atom and volumes by 1.5% on average. Its competing phases and elements may have used any of our builds. Put on one zero, their energies agreed within 0.13 meV per atom in nine of ten, but about one magnetic run in fifty ended in another state."}, "notes": ["A learned potential took the relaxation's first steps, and DFT finished it. No distortion of lower symmetry was looked for, except any that an order of spins or orbitals brings, so the crystal may be unstable against one.", "The values with spin–orbit coupling rest on a further run, with no atom moved. All the others leave it out.", "The hull is built from a list of measured and predicted phases of these elements, in the same method. Most of those were relaxed by a learned potential and then loosely by DFT, which in a few left the potential's cell as it was.", "In our tests the cohesive energies of 22 transition metals missed by 0.4 eV per atom on average, and a compound carries its elements' errors in proportion.", "The states at the Fermi level are averaged over about 0.1 eV.", "The formation energy is relative to fcc Sr (ferromagnetic in r²SCAN, unlike the real metal; the moments lower that metal by about 8 meV per Sr atom), fcc Pt and tetragonal In.", "Our list of phases has no other structure of this formula, so none was compared."], "structure": {"cell": {"a": 6.587, "c": 6.276}, "sites": [["Sr", "2d", "1/3", "2/3", 0.1617], ["Pt", "1a", 0, 0, 0], ["In", "6i", 0.1715, 0.8285, 0.6873]], "relaxed_in": "r²SCAN", "before_relaxation": {"source": "a calculated one from the Alexandria database", "space_group": "P-3m1", "cell": {"a": 6.712, "c": 6.2}, "sites": [["Sr", "2d", "1/3", "2/3", 0.1735], ["Pt", "1a", 0, 0, 0], ["In", "6i", 0.1729, 0.8271, 0.6902]]}}, "values": {"formation_energy_eV_per_atom": -0.528, "energy_above_hull_meV_per_atom": 90, "cohesive_energy_eV_per_atom": 3.16, "band_gap_eV": 0.0, "states_at_fermi_level_per_eV_per_atom": 0.46, "unenhanced_sommerfeld_coefficient_mJ_per_K2_per_mol_of_atoms": 1.09, "density_g_per_cm3": 7.46, "volume_Å3_per_atom": 26.2, "magnetic_order": "none", "formation_energy_with_spin_orbit_eV_per_atom": -0.525, "band_gap_with_spin_orbit_eV": 0.0, "states_at_fermi_level_with_spin_orbit_per_eV_per_atom": 0.46, "dimensions_of_bonding": 3, "is_polar": false, "nearest_neighbours_Å": {"Pt–In": 2.77, "Sr–In": 3.43}, "neighbours": {"Sr": "12 In (6 at 3.43, 3 at 3.50 and 3 at 3.78 Å)", "Pt": "6 In at 2.77 Å [octahedron, angles 75 to 105°]", "In": "1 Pt at 2.77 Å, 6 In (2 at 3.06, 2 at 3.20 and 2 at 3.39 Å) and 4 Sr (2 at 3.43, 1 at 3.50 and 1 at 3.78 Å)"}, "shortest_distances_of_other_pairs_Å": {"Sr–Pt": 3.94}, "lowest_mixture_of_other_formulas": [{"formula": "SrPtIn4", "space_group": "Cmcm", "share_of_atoms": 0.667, "formation_energy_eV_per_atom": -0.616, "structure_is_from": "the Materials Project"}, {"formula": "SrIn2", "space_group": "P6_3/mmc", "share_of_atoms": 0.333, "formation_energy_eV_per_atom": -0.621, "structure_is_from": "the Materials Project"}], "energy_above_that_mixture_meV_per_atom": 90}, "notes_on_the_results": {"notes": ["No moments survive from a start with parallel spins."]}, "run_times": {"relaxation_and_ground_state": ["The learned potential PET-MAD, first guess at the structure, which DFT may not use (9 atoms): 16 s on 4 vCPUs (AMD EPYC).", "r²SCAN single point, 4 runs (9 atoms): from 11 s (144 k-points, light settings) to 30 s (486 k-points) on 4 vCPUs (Intel Xeon), summing to 84 s.", "r²SCAN relaxation, 2 runs (9 atoms, 6 steps): 10 s (180 k-points) and 19 s (486 k-points) on 16 vCPUs (Intel Xeon).", "r²SCAN single point with band energies (9 atoms, 180 k-points, bands at 142 k-points): 18 s on 16 vCPUs (Intel Xeon).", "r²SCAN single point with density of states (9 atoms, 5×5×5 k-mesh, 10×10×10 k-mesh for the density of states): 12 s on 16 vCPUs (Intel Xeon).", "r²SCAN+SOC single point with density of states (9 atoms, 5×5×5 k-mesh, 10×10×10 k-mesh for the density of states): 45 s on 16 vCPUs (Intel Xeon).", "Together these used 34 vCPU-minutes."]}}